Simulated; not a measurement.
{"formula": "Sr2CaUP4", "space_group": "P2/m", "property": "effective masses", "method": {"name": "r²SCAN+rVV10 without spin–orbit coupling or phonons, as the bare bands' conductivity masses, averaged over each edge's carriers at 300 K", "program": "The DFT code and BoltzTraP2 26.3.1", "known_error": "Our tests don't cover masses that fail their checks, or that are from a gap under 0.1 eV."}, "notes": ["Values are capped at 50 mₑ. A heavier mass is only rough, and the interpolation's noise can make it far too light.", "In reality an actinide's 5f bands are much changed by spin–orbit coupling and by correlation, which are left out, so the figures for any edge that is made of them are only a rough guide."], "caution": "Some of these results are doubtful; see the notes after them.", "values": {"electron_mass_mₑ": null, "hole_mass_mₑ": null}, "structure": {"cell": {"a": 7.104, "b": 4.195, "c": 7.248, "beta": 109.11}, "sites": [["Sr", "1a", 0, 0, 0], ["Sr", "1e", 0.5, 0.5, 0], ["Ca", "1f", 0, 0.5, 0.5], ["U", "1g", 0.5, 0, 0.5], ["P", "2m", 0.2681, 0, 0.7159], ["P", "2n", 0.2823, 0.5, 0.2904]], "relaxed_in": "r²SCAN+rVV10", "starting_structure": "a calculated one from the Alexandria database"}, "ground_state": {"method": "r²SCAN+rVV10", "program": "dft", "energy_above_hull_meV_per_atom": 86, "magnetic_order": "none"}, "notes_on_the_results": {"notes": ["Carrier masses, by BoltzTraP2 on the DFT code's bands in r²SCAN+rVV10 without spin–orbit coupling, whose gap is 0.09 eV. They are averaged over the carriers in all of a band edge's valleys at 300 K, with one relaxation time. Below, k is in the reciprocal axes of the conventional cell. The figures in these notes are only a guide, and aren't given as values.", "Electrons, whose edge lies at the zone-boundary point k = (0.5, 0.5, 0): 1.51 mₑ along b, 5.91 at 2° from [101] and 96 at 3° from [10−1], with a harmonic mean of 3.56. Their density-of-states mass, with all bands and valleys, is 5.75 mₑ. At the edge's own wavevector, the next band lies 0.19 eV higher. Among the states within 0.1 eV of the edge, that vertical distance falls to about 0.07 eV.", "Holes, whose edge lies at the zone-boundary point k = (0.5, 0, −0.5): 0.32 mₑ along [101], 0.57 along b and 1.02 at 2° from [10−1], with a harmonic mean of 0.52. Their density-of-states mass, with all bands and valleys, is 0.53 mₑ. At the edge's own wavevector, the next band lies 0.66 eV lower. Among the states within 0.1 eV of the edge, that vertical distance falls to about 0.54 eV.", "With a gap under 0.1 eV the masses are unsure, since a slight error in the levels could close it, or change a light mass greatly.", "The remaining notes are on the crystal's structure and ground state.", "In r²SCAN+rVV10, a gap as narrow as this crystal's is often half the real one, or less.", "Spin–orbit coupling takes the ground state's density of states at the Fermi level from 0.00 to 0.39 per eV per atom."]}, "run_times": {"this_property": ["r²SCAN+rVV10 single point with band energies, 6 runs (8 atoms, 120 k-points): from 4 s (bands at 78 k-points) to 22 s (bands at 320 k-points) on 16 vCPUs, summing to 78 s.", "BoltzTraP2, band interpolation and Boltzmann transport (8 atoms, 5 bands, 527 irreducible k-points): 24 s on 4 vCPUs (AMD EPYC).", "Together these used 22 vCPU-minutes."]}}